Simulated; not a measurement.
{"formula": "Rb2WO4", "space_group": "C2/m", "property": "orbital make-up of the electronic states", "method": {"name": "r²SCAN, with Löwdin's projections of the states", "program": "our DFT code", "known_error": "In our tests on 61 crystals, our DFT code and VASP agreed within 0.05 eV on a centre and 1 point on a share nine times in ten, but another choice of orbitals often changes a share by 10 to 60% of itself, and typically moves a centre by 0.1 eV, or by 0.3 for an early metal's d and 0.7 for a metal's p."}, "notes": ["Our DFT code projects the states on free atoms' orbitals, made orthogonal by Löwdin's method, and our own script averages over energy, so counts and shares are approximate.", "A shell's centre is the mean energy of the middle 80% of its filled states, over all its element's atoms, and its marks are the means around their 10% and 90% points. Its count includes its share of the bonds, so a formally empty shell has one too.", "What a shell has below the lowest energy that is counted, as in the 2s bands of N, O and F, is left out, so its count can be short.", "Energies are from the valence-band top, and states are counted down to −12 eV, or −17 for Rb 4p. A shell may have gaps between its marks, so its centre is a mean and needn't be a level. Weight in a distant band can pull a mark far out, and the centre too.", "The shares of the highest filled and the lowest empty state are means over any states that are degenerate with them. Those within 0.3 eV can differ, since a flatter band nearby can outweigh that state.", "These states are calculated without spin–orbit coupling, which would split Rb 4p and W 5d.", "The remaining notes are on the crystal's structure and ground state.", "In a wide-gap oxide of Ti, V, Nb, Ta, Mo or W, the gap in r²SCAN is typically 0 to 15% below the measured edge of absorption, by our tests."], "caution": "Some of these results are doubtful; see the notes after them.", "structure": {"cell": {"a": 12.874, "b": 6.27, "c": 7.874, "beta": 115.82}, "sites": [["Rb", "4i", 0.0104, 0, 0.2368], ["Rb", "4i", 0.3444, 0, 0.2553], ["W", "4i", 0.3257, 0, 0.7774], ["O", "4i", 0.1746, 0, 0.6258], ["O", "4i", 0.4097, 0, 0.6472], ["O", "8j", 0.1421, 0.2681, 0.0782]], "relaxed_in": "r²SCAN", "starting_structure": "a measured one from the Crystallography Open Database"}, "values": {"filled_shells": {"Rb 4p": {"electrons_per_atom": 6.0, "centre_eV": -8.33, "lower_mark_eV": -8.6, "upper_mark_eV": -8.1}, "W 5d": {"electrons_per_atom": 3.2, "centre_eV": -2.93, "lower_mark_eV": -3.2, "upper_mark_eV": -2.7}, "O 2p": {"electrons_per_atom": 4.9, "centre_eV": -1.41, "lower_mark_eV": -3.0, "upper_mark_eV": -0.2}}, "shares_within_0.3_eV_of_the_valence_band_top_percent": {"O 2p": 98, "the rest": 2}, "shares_within_0.3_eV_of_the_conduction_band_bottom_percent": {"W 5d": 6, "O 2p": 4, "the rest": 90}, "shares_of_the_highest_filled_state_percent": {"O 2p": 99, "the rest": 1}, "shares_of_the_lowest_empty_state_percent": {"W 5d": 1, "O 2p": 1, "the rest": 98}}, "ground_state": {"method": "r²SCAN", "program": "our DFT code", "energy_above_hull_meV_per_atom": 0, "magnetic_order": "none"}, "notes_on_the_results": {"notes": ["The highest energy at which Rb 4p holds most of the states is −8.07 eV, and the next band begins 4.75 eV above that.", "The rest of the states lies in shells that aren't named, such as most elements' outer s, or in no orbital, as between the atoms. At the conduction-band bottom it is so large that the named shells are a poor description. Most metals' empty p shells aren't projected on, so their neighbours' counts and shares take in part of that weight."]}, "run_times": {"this_property": ["Our DFT code, r²SCAN single point with density of states (14 atoms, 100 k-points, 800-point k-mesh for the density of states): 29 s on 16 vCPUs (AMD EPYC)."]}}